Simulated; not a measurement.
{"formula": "LiF", "space_group": "Fm-3m", "property": "the elastic constants, and the bulk, shear and Young's moduli", "method": {"name": "small strains, starting from the crystal as relaxed in LDA", "program": "our DFT code", "run_in": "LDA", "as_run": ["Our DFT code strained the relaxed crystal, in LDA."], "in_general": "The cell is strained slightly along each independent direction, its atoms are relaxed, and the elastic constants are read from the stresses, in the ground state's own method and magnetic order. The moduli are Hill's means for a dense polycrystal at 0 K. They say how a perfect crystal gives at first, and nothing of when it yields or breaks. Our DFT code, VASP or ABINIT gives the forces and stresses, and our own scripts fit the constants to them. Outside our DFT code they also relax the atoms, and they correct VASP's stress for its cutoff."}, "notes": ["Our DFT code strained the relaxed crystal, in LDA."], "values": {"bulk_modulus_in_GPa": 87, "shear_modulus_in_GPa": 62, "Young's_modulus_in_GPa": 151}, "structure": {"cell": {"a": 3.909}, "sites": [["Li", "4a", 0, 0, 0], ["F", "4b", 0.5, 0.5, 0.5]], "relaxed_in": "LDA", "starting_structure": "a measured one from the Crystallography Open Database"}, "notes_on_the_results": {"notes": ["Elastic constants in GPa (atoms relaxed under strains of about 1%): C₁₁ = 159, C₁₂ = 51.0, C₄₄ = 68.7.", "A polycrystal, by Hill's mean: bulk modulus 86.9 GPa, shear modulus 62.3 GPa, Young's modulus 151 GPa, Poisson's ratio 0.21."]}, "run_times": {"this_calculation": ["Our DFT code, LDA relaxation in a fixed cell for the elastic constants, 2 runs (2 atoms, 11×11×11 k-mesh, 1 step): 1 to 2 s each on 4 vCPUs (Intel Xeon)."]}}